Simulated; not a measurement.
{"formula": "Ca3Si8P14", "space_group": "P2_1/c", "property": "doping limits", "method": {"name": "r²SCAN supercells of the charged native defects, at one k-point, corrected for their size, and set against HSE06's band edges", "program": "VASP 6.6.1, with our DFT code for the band edges and the permittivity, and pydefect 0.10.1 for the correction", "known_error": "Where two crystals' limits differed by 0.75 eV or more, the one with the lower value had reached the higher measured carrier density in 26 of 26 p-type pairs, mostly against three oxides, and 36 of 47 n-type ones, and in wide gaps the limits can be too hopeful by 0.7 eV or more."}, "notes": ["A limit is the Fermi level at which the first of these native defects costs nothing, and says nothing of whether a dopant dissolves or is shallow.", "The remaining notes are on the crystal's structure and ground state.", "The gap in r²SCAN is typically 20 to 30% too narrow, by our tests."], "values": {"host_band_gap_eV": 1.53, "p_type_limit_above_valence_band_eV": 0.23, "n_type_limit_below_conduction_band_eV": 0.04, "growth_for_these_limits": "the best for each doping"}, "structure": {"cell": {"a": 12.176, "b": 13.566, "c": 6.248, "beta": 90.85}, "sites": [["Ca", "2a", 0, 0, 0], ["Ca", "4e", 0.3322, 0.1542, 0.8254], ["Si", "4e", 0.0834, 0.1872, 0.4632], ["Si", "4e", 0.111, 0.6859, 0.0417], ["Si", "4e", 0.3476, 0.5467, 0.8833], ["Si", "4e", 0.3499, 0.6879, 0.3829], ["P", "4e", 0.141, 0.0537, 0.6422], ["P", "4e", 0.1458, 0.1786, 0.129], ["P", "4e", 0.1628, 0.5471, 0.8732], ["P", "4e", 0.167, 0.6736, 0.3871], ["P", "4e", 0.4088, 0.1031, 0.2876], ["P", "4e", 0.4174, 0.5535, 0.2241], ["P", "4e", 0.4244, 0.6795, 0.7165]], "relaxed_in": "r²SCAN", "starting_structure": "a calculated one from the Materials Project"}, "ground_state": {"method": "r²SCAN", "program": "our DFT code", "energy_above_hull_meV_per_atom": 0, "magnetic_order": "none"}, "notes_on_the_results": {"notes": ["The limits are from vacancies of Ca, Si and P; interstitial Ca, Si and P; the antisites Ca on Si, Ca on P, Si on Ca, Si on P, P on Ca and P on Si. Of the sites of Si and P, only three each were calculated. Net charges are in brackets, with any spin. The elements' usual charges are no guide here, so each is taken with its electrons paired at growing charges of both signs, up to one that is too great for it, and beyond 4 only as far as its ions' full charges lead. One that involves only Ca keeps its usual charge, though. Unpaired electrons are tried where one of those states has a level for them. A listed state needn't be the defect's stable one anywhere in the gap, and at a high charge may include carriers that the host traps beside it. A defect that rebuilds its bonds in a way that wasn't calculated may cost less, which would make a limit too hopeful. The supercell has 100 atoms, and its images lie 12.5 Å apart. There, at one mean-value k-point, away from Γ, VASP relaxed 262 defect structures with PBEsol, and then, with r²SCAN, each defect's best at each charge that it held. A relaxation stops, often at its first step in the second functional, once it is predicted to gain under 4 meV more in the first or 8 meV in the second, and that gain is counted. One that runs out of steps may have up to 50 meV left. The size correction (after Kumagai and Oba) uses a static permittivity of 13.0 to 14.6 by axis.", "Aligned by the mean electrostatic potential, HSE06's valence-band top lies 0.27 eV below r²SCAN's, and its conduction-band bottom 0.12 eV above r²SCAN's, whose gap is 1.13 eV with the supercell's settings. The chemical potentials are bounded by the crystal's competing phases, calculated in our DFT code with r²SCAN at 0 K. Any lower form of its own formula is ignored.", "p-type limit: 0.23 eV, counted from the valence-band top into the gap. With the Fermi level there, P on Si (+) costs nothing. By HSE06's edges that is too near the edge to tell whether p-type doping is hindered. This is in the growth that favours p-type doping most, with chemical potentials, counted from the elements at 0 K, of −2.77 eV for Ca, −0.19 eV for Si and −0.17 eV for P, in equilibrium with solid SiP from the Materials Project and solid Ca₃Si₂P₄ from the Materials Project.", "In that growth, with the Fermi level at the valence-band top, the formation energies, in the order in which the donors would pin it, are −0.23 eV for P on Si (+), 0.28 eV for interstitial P (+), 0.65 eV for interstitial Ca (2+), 0.74 eV for interstitial P (2+, spin 1/2), 0.85 eV for interstitial Si (2+), 1.50 eV for Ca on P (3+), 1.51 eV for interstitial P (3+), 1.08 eV for the Si vacancy (2+), 0.81 eV for the P vacancy (+), 2.64 eV for interstitial Si (3+, spin 1/2), 3.65 eV for interstitial Si (4+), 1.88 eV for Ca on P (2+, spin 1/2), 2.22 eV for Si on Ca (2+), 4.55 eV for Ca on Si (4+), 2.45 eV for Ca on Si (2+), 1.24 eV for the Si vacancy (+, spin 1/2), 1.26 eV for Si on P (+), 4.28 eV for Ca on Si (3+, spin 1/2), 1.85 eV for interstitial Ca (+, spin 1/2), 1.97 eV for P on Ca (+), 1.98 eV for Si on Ca (+, spin 1/2), 2.53 eV for Ca on P (+) and 2.69 eV for Ca on Si (+, spin 1/2). Where a defect costs more at a greater charge, by these energies it never takes that charge with the Fermi level in the gap. P on Si (+) has 3 P at 2.17 Å and 1 Si at 2.32 Å, where Si had 3 P at 2.23 Å and 1 Si at 2.37 Å.", "n-type limit: 0.04 eV, counted from the conduction-band bottom into the gap. With the Fermi level there, the Ca vacancy (2−) costs nothing. By HSE06's edges that is too near the edge to tell whether n-type doping is hindered. This is in the same growth.", "In that growth, with the Fermi level at the conduction-band bottom, the formation energies, in the order in which the acceptors would pin it, are −0.08 eV for the Ca vacancy (2−), 0.76 eV for the Si vacancy (4−), 0.87 eV for the Si vacancy (3−, spin 1/2), 0.43 eV for Si on P (−), 1.35 eV for P on Ca (3−), 1.60 eV for P on Si (3−), 1.68 eV for the P vacancy (3−), 1.18 eV for the Si vacancy (2−), 1.39 eV for the P vacancy (2−, spin 1/2), 1.40 eV for Ca on Si (2−), 1.46 eV for P on Si (2−, spin 1/2), 1.56 eV for P on Ca (2−, spin 1/2), 0.83 eV for the P vacancy (−), 0.93 eV for the Ca vacancy (−, spin 1/2), 2.89 eV for interstitial P (3−), 1.99 eV for interstitial Si (2−), 2.25 eV for Si on Ca (2−), 1.21 eV for interstitial P (−), 1.32 eV for P on Ca (−), 1.33 eV for P on Si (−), 1.84 eV for Ca on Si (−, spin 1/2), 1.92 eV for Si on Ca (−, spin 1/2), 1.93 eV for the Si vacancy (−, spin 1/2) and 3.45 eV for Ca on P (−). Where a defect costs more at a greater charge, by these energies it never takes that charge with the Fermi level in the gap. Around the Ca vacancy (2−), its 7 nearest P (at first 2.92 to 3.43 Å away) move by up to 0.2 Å outwards and 0.1 Å inwards.", "The Si vacancy (4+), the Si vacancy (3+), the P vacancy (3+), the P vacancy (2+), Ca on P (5+), Ca on P (4+), Si on Ca (4+), Si on Ca (3+), Si on P (3+), Si on P (2+), P on Ca (3+), P on Ca (2+), P on Si (3+) and P on Si (2+) are left out, since each doesn't hold that charge here, and takes electrons from the valence band or from distant atoms. Interstitial Si (4−), interstitial Si (−), interstitial Si (3−), interstitial P (2−), Ca on Si (4−), Ca on Si (3−), Ca on P (3−), Ca on P (2−), Si on Ca (4−), Si on Ca (3−), Si on P (3−), Si on P (2−), P on Ca (5−), P on Ca (4−), P on Si (5−) and P on Si (4−) are left out, since each doesn't hold that charge here, and gives electrons to the conduction band or to distant atoms. Whether a defect holds a charge was tested only in PBEsol or r²SCAN, so a state that is left out might be held with the Fermi level between r²SCAN's band edge and HSE06's. Both limits lie beyond r²SCAN's own band edges, so such a state could pin the Fermi level sooner. A hole or an electron in a wide orbital that is made of a band's own states is taken to move with that band's edge from r²SCAN to HSE06. The formation energies above include that change, which is 0.12 eV for interstitial Ca (+, spin 1/2), 0.54 eV for interstitial Si (4+), 0.54 eV for interstitial P (3+), 0.27 eV for interstitial P (2+, spin 1/2), 0.27 eV for Ca on Si (+, spin 1/2), 0.25 eV for Si on Ca (2−) and 0.25 eV for P on Si (−)."]}, "run_times": {"this_property": ["Our DFT code, r²SCAN single point (50 atoms, 12 k-points): 9 s on 16 vCPUs (AMD EPYC).", "Our DFT code, HSE06 single point with band energies (50 atoms, 6 k-points, bands at 4 k-points): 3.7 min on 32 vCPUs (AMD EPYC).", "Our DFT code, r²SCAN single point with band energies (50 atoms, 45 k-points, bands at 4 k-points): 20 s on 16 vCPUs (AMD EPYC).", "Our DFT code, r²SCAN DFPT Γ-point phonons, permittivity and Born charges with their ground state (50 atoms, 20 k-points, further k-points of its own for the field's response): 7.1 min on 16 vCPUs (AMD EPYC).", "pydefect, finite-size charge corrections, 310 runs: 2 to 4 s each on 4 vCPUs, summing to 12 min.", "Its runs, timed or not, include those on the perfect crystal, and any on an element, but not those behind its hull of competing phases."]}}